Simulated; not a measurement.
{"formula": "Fe2Al5", "space_group": "P6_3/mmc", "property": "altermagnetism and spin splitting", "method": {"name": "r²SCAN", "program": "dft", "known_error": "Its classing of a given order agreed with a second analysis for all 137 antiferromagnets in our tests, so it is as sure as the calculated order and structure."}, "notes": ["The remaining notes are on the crystal's structure and ground state.", "r²SCAN puts the magnetic metals Cr, Fe and Co too low in energy beside many of their compounds, so one that has been made can seem unstable, most of all where that element is among its competing phases.", "r²SCAN can give a metal moments that are too large, or that the real one lacks, and can choose the wrong order."], "structure": {"cell": {"a": 7.599, "c": 7.802}, "sites": [["Fe", "2c", "1/3", "2/3", 0.25], ["Fe", "6h", 0.8792, 0.7584, 0.25], ["Al", "2a", 0, 0, 0], ["Al", "6h", 0.5319, 0.0638, 0.25], ["Al", "12k", 0.1981, 0.3962, 0.0514]], "relaxed_in": "r²SCAN", "starting_structure": "a guess, made by putting other elements into another crystal's structure, and relaxing or resizing it with learned potentials"}, "values": {"is_altermagnet": false, "largest_spin_moment_within_a_sphere_μB": 1.89, "best_other_order_less_best_altermagnet_meV_per_magnetic_atom": -94}, "ground_state": {"method": "r²SCAN", "program": "dft", "energy_above_hull_meV_per_atom": 14, "magnetic_order": "antiferromagnetic"}, "notes_on_the_results": {"notes": ["In the calculated order, spins are parallel out to 2.75 Å, and opposed in all of the Fe1–Fe2 pairs at 3.85 Å and in all of the Fe2–Fe2 pairs at 4.21 Å. An element's sites are numbered as they come in the structure. The real crystal's pattern can be another.", "It isn't an altermagnet, since an inversion takes one spin's atoms to the other's, which makes the two spins' bands the same at every k-point. Of the orders that were searched, the best altermagnet lies 94 meV per Fe higher. That compares the best order of each sort on the structure and k-points of the search's rougher runs, and so leaves out what each gains by relaxing."]}}